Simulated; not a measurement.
{"formula": "MgRhAu2", "space_group": "P4/mmm", "property": "plasma frequency and Fermi velocity", "method": {"name": "r²SCAN", "program": "The DFT code and BoltzTraP2 26.3.1", "known_error": "In our tests on 28 metals, its plasma frequencies missed the measured ones by 13% in the median and were mostly too high, most of all in the magnets Fe and FeSn, at 1.7 and 2.6 times the measured."}, "notes": ["BoltzTraP2 interpolated the bands from 292 irreducible k-points. The sums over the Fermi surface are at 300 K, without spin–orbit coupling. The plasma frequency is Drude's, unscreened. All electrons are taken to have one mean free path λ, which isn't calculated. Correlations that make electrons heavier are left out."], "values": {"plasma_frequency_eV": 5.38, "rms_fermi_velocity_1e5_m_per_s": 5.83, "resistivity_times_mean_free_path_1e-16_ohm_m2": 10.6, "lowest_plasma_frequency_eV": 5.35, "highest_plasma_frequency_eV": 5.44, "resistivity_times_mean_free_path_along_best_axis_1e-16_ohm_m2": 10.0, "resistivity_times_mean_free_path_along_worst_axis_1e-16_ohm_m2": 10.9}, "structure": {"cell": {"a": 3.998, "c": 4.02}, "sites": [["Mg", "1a", 0, 0, 0], ["Rh", "1c", 0.5, 0.5, 0], ["Au", "2e", 0, 0.5, 0.5]], "relaxed_in": "r²SCAN", "starting_structure": "a calculated one from the Alexandria database"}, "ground_state": {"method": "r²SCAN", "program": "dft", "energy_above_hull_meV_per_atom": 24, "magnetic_order": "none"}, "notes_on_the_results": {"notes": ["The plasma frequency is 5.35 eV in the ab plane and 5.44 along c, with a root mean square of 5.38. On their own k-mesh, these sums have 0.52 states per eV and atom at the Fermi level.", "The resistivity times λ is 10.9 × 10⁻¹⁶ Ω m² in the ab plane and 10.0 along c, with a harmonic mean of 10.6."]}, "run_times": {"this_property": ["r²SCAN single point with band energies, 3 runs (4 atoms, 686 k-points): from 9 s (bands at 115 k-points) to 14 s (bands at 320 k-points) on 4 vCPUs (AMD EPYC), summing to 35 s.", "BoltzTraP2, band interpolation and Boltzmann transport, 2 runs (4 atoms, 5 bands): 11 s (115 irreducible k-points) and 14 s (292 irreducible k-points) on 4 vCPUs (AMD EPYC).", "Together these used 4.0 vCPU-minutes."]}}